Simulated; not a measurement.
{"formula": "K3V2MoO8", "space_group": "P-3m1", "property": "effective masses", "method": {"name": "r²SCAN+U without spin–orbit coupling or phonons, as the bare bands' conductivity masses, averaged over each edge's carriers at 300 K", "program": "The DFT code and BoltzTraP2 26.3.1"}, "notes": ["A carrier's mass is the harmonic mean over directions.", "The distance to the next band is the least at one k-point, among the states within 0.1 eV of the edge.", "The masses are averaged over magnetic domains.", "The moments are held in their order, which a real crystal may have lost at 300 K. Another order, even of nearly the same energy, can halve or double a heavy mass.", "Values are capped at 50 mₑ. A heavier mass is only rough, and the interpolation's noise can make it far too light.", "These masses can depend strongly on the U, and with the same U two codes differed by a quarter in one of our tests. Real carriers in such a crystal may hop as small polarons, which are left out.", "The remaining notes are on the crystal's structure and ground state.", "The gap in r²SCAN+U may be too narrow, but a U on Mo or W can also open a gap in a crystal that is really a metal.", "r²SCAN+U can choose the wrong magnetic order, or give one to a crystal that really has none."], "caution": "Some of these results are doubtful; see the notes after them.", "structure": {"cell": {"a": 5.742, "c": 7.408}, "sites": [["K", "1a", 0, 0, 0], ["K", "2d", "1/3", "2/3", 0.3198], ["V", "2d", "1/3", "2/3", 0.752], ["Mo", "1b", 0, 0, 0.5], ["O", "2d", "1/3", "2/3", 0.9744], ["O", "6i", 0.1701, 0.8299, 0.669]], "relaxed_in": "r²SCAN+U (U = 1 eV on V and 2.7 eV on Mo)", "starting_structure": "a calculated one from the Alexandria database"}, "values": {"electron_mass_mₑ": 3.2, "electron_masses_by_direction_mₑ": {"in the ab plane": 2.2, "along c": 24}, "electron_density_of_states_mass_mₑ": 5.5, "effective_density_of_conduction_states_at_300_K_per_cm3": 3.2e+20, "distance_to_the_next_conduction_band_of_its_spin_eV": 0.07, "hole_mass_mₑ": 2.6, "hole_masses_by_direction_mₑ": {"in the ab plane": 1.8, "along c": "over 50"}, "hole_density_of_states_mass_mₑ": 7.6, "effective_density_of_valence_states_at_300_K_per_cm3": 5.3e+20, "distance_to_the_next_valence_band_of_its_spin_eV": 0.11}, "ground_state": {"method": "r²SCAN+U", "program": "dft", "energy_above_hull_meV_per_atom": 0, "magnetic_order": "antiferromagnetic"}, "notes_on_the_results": {"notes": ["Holes: 1.77 mₑ in the ab plane and 2200 along c, with a harmonic mean of 2.65. Their density-of-states mass, with all bands and valleys, is 7.61 mₑ. At the edge's own wavevector, the next band of its spin lies 0.20 eV lower. Among the states within 0.1 eV of the edge, that vertical distance falls to about 0.11 eV.", "The magnetic cell is twice as large as the crystal's primitive cell. That folds the bands, so the next band can be the same one, brought from another wavevector.", "The remaining notes are on the crystal's structure and ground state.", "A non-collinear magnetic order, of which none was calculated, is likely to be lower."], "on_the_method": {"known_error": "We have no test on magnets or on bands as narrow as its electrons', whose masses depend strongly on the functional and the U, and whose real carriers often hop as small polarons."}}, "run_times": {"this_property": ["r²SCAN+U single point with band energies, 5 runs (28 atoms, 144 k-points, spin-polarised): from 78 s (bands at 40 k-points) to 3.3 min (bands at 320 k-points) on 16 vCPUs, summing to 12 min.", "BoltzTraP2, band interpolation and Boltzmann transport (28 atoms, 18 bands, 547 irreducible k-points): 7 s on 4 vCPUs (Intel Xeon).", "Together these used 3.3 vCPU-hours."]}}